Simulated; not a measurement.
{"formula": "AlPO4", "space_group": "C2", "property": "piezoelectric response", "method": {"name": "r²SCAN, from the Berry phases and stresses of strained cells, the Born charges and the vibrations at Γ, at 0 K", "program": "dft", "known_error": "In our tests of r²SCAN on three crystals like wurtzite, d₃₃ was 2 to 20% from the measured one, and a soft crystal's coefficients, or those whose electrons' and atoms' parts largely cancel, can be much further off."}, "notes": ["The coefficients are the independent ones of one domain, in Voigt's notation, with x along a and y in the plane of a and b. e is for a held strain, and d for a free crystal. Both change sign in the inverted crystal.", "The remaining notes are on the crystal's structure and ground state.", "A real form can lie above another if it is made at high pressure or temperature. DFT can also misrank two forms, as r²SCAN puts rutile above anatase, and hcp Co above bcc.", "The gap in r²SCAN is typically 20 to 30% too narrow, by our tests."], "caution": "Some of these results are doubtful; see the notes after them.", "values": {"largest_longitudinal_e_C_per_m2": 0.06, "largest_longitudinal_d_pC_per_N": 1.6, "largest_shear_d_pC_per_N": 2.3, "size_of_hydrostatic_d_pC_per_N": null, "largest_longitudinal_g_mV_m_per_N": 50.4, "largest_thickness_coupling_k2_percent": 0.3, "largest_shear_thickness_coupling_k2_percent": 0.2, "largest_clamped_film_e31f_C_per_m2": 0.04, "largest_harvesting_figure_GPa": 0.06, "e_C_per_m2": {"e14": 0.0, "e16": -0.03, "e21": -0.01, "e22": 0.06, "e23": 0.02, "e25": 0.02, "e34": 0.0, "e36": 0.01}, "d_pC_per_N": null, "elastic_constants_GPa": {"C11": 19.5, "C12": 5.9, "C13": 4.6, "C22": 44.2, "C23": -6.0, "C33": 31.7, "C44": 9.6, "C55": 35.6, "C66": 24.3, "C15": -10.6, "C25": 5.9, "C35": -4.7, "C46": 0.8}}, "structure": {"cell": {"a": 16.667, "b": 5.137, "c": 13.603, "beta": 91.35}, "sites": [["Al", "4c", 0.0494, 0, 0.2315], ["Al", "4c", 0.1483, 0.3942, 0.537], ["Al", "4c", 0.1679, 0.512, 0.9148], ["P", "4c", 0.054, 0.5002, 0.731], ["P", "4c", 0.146, 1.0114, 0.0391], ["P", "4c", 0.1649, 0.8946, 0.4129], ["O", "4c", 0.014, 0.3169, 0.2419], ["O", "4c", 0.0262, 0.7815, 0.7413], ["O", "4c", 0.0809, 0.9497, 0.1121], ["O", "4c", 0.0772, 0.4512, 0.6249], ["O", "4c", 0.1401, 0.6189, 0.4414], ["O", "4c", 0.1322, 0.0848, 0.4888], ["O", "4c", 0.1337, 0.2877, 1.0001], ["O", "4c", 0.1272, 0.4536, 0.7986], ["O", "4c", 0.1313, 0.9569, 0.3109], ["O", "4c", 0.1399, 0.8215, 0.9528], ["O", "4c", 0.2283, 0.987, 0.0908], ["O", "4c", 0.2438, 0.4171, 0.5902]], "relaxed_in": "r²SCAN", "starting_structure": "a measured one from the Crystallography Open Database"}, "ground_state": {"method": "r²SCAN", "program": "dft", "energy_above_hull_meV_per_atom": 14, "magnetic_order": "none"}, "notes_on_the_results": {"notes": ["Strain coefficients, for a free crystal, as calculated but too unsure to count: d₁₄ = 0.5, d₁₆ = −1.1, d₂₁ = −1.1, d₂₂ = 1.6, d₂₃ = 1.0, d₂₅ = 0.1, d₃₄ = 0.4 and d₃₆ = 0.5 pC/N.", "The longitudinal e is largest in size along b, at +0.06 C/m². Of that, −0.07 comes from the electrons with the atoms held, and +0.13 from the atoms' shifts, to which the vibration at 1123 cm⁻¹ (69% O and 30% P, by kinetic energy) gives +0.12.", "A plate's most nearly longitudinal thickness vibration has a coupling k² of up to 0.3%, with the plate's normal along b. Along it, the static permittivity with the cell held is 3.6, and the stiffness against stretching is 44 GPa. A shear thickness vibration's k² is up to 0.2%, with the normal along (x, y, z) = (0.46, 0.87, 0.19). Its motion is along (x, y, z) = (0.86, −0.42, −0.30), with an e of 0.03 C/m² in size and a stiffness at zero field of 14.8 GPa. The static permittivity along that normal is 3.6.", "In a film that its substrate holds in the plane, the transverse coefficient e₃₁,f, which is the charge on its faces for a stretch in the plane, is up to 0.04 C/m² in size, with the film's normal along (x, y, z) = (−0.84, 0.48, 0.25). The harvesting figure e₃₁,f²/ε is up to 0.06 GPa, with the normal along (x, y, z) = (−0.83, 0.48, 0.27), where the film's relative permittivity is 3.5.", "The strain coefficients d are too unsure to count one by one, since together they would change by more than a quarter with C₁₁, C₂₂, … C₆₆ each 1 GPa stiffer and the vibrations stiffer by their likely error. Most of that change comes from the vibrations, the lowest of which is at 28 cm⁻¹. The largest longitudinal d is less sensitive, and is 1.6 pC/N in size, with the field along b. A plate's largest voltage coefficient g is less sensitive, and is 50.4 mV m/N in size, with the field along b. The largest shear coefficient is less sensitive, and is 2.3 pC/N in size, with the field along (x, y, z) = (0.53, 0.85, 0.00). The hydrostatic coefficient is too unsure to count as a result, since a small error in the forces would change it by more than a quarter. For a field along the polar axis, in whichever sense gives the larger result, the least of the three principal strain coefficients is −1.1 pC/N.", "No total e here reaches 0.1 C/m², and two programs' values can differ by 0.02 C/m², so e and the figures that follow from it are rough.", "Those oversensitive figures came out as follows: the hydrostatic coefficient 1.5 pC/N.", "The lowest vibration at Γ, at 28 cm⁻¹, is too near zero to tell whether the crystal would distort.", "The remaining notes are on the crystal's structure and ground state.", "The crystal's relaxation moved far from the starting structure.", "The crystal lies 14 meV per atom above another structure of this formula, a measured one (COD 9010367) in space group P3_121."]}, "run_times": {"this_property": ["r²SCAN DFPT Γ-point phonons, permittivity and Born charges with their ground state (36 atoms, 24 k-points, further k-points of its own for the field's response): 4.3 min on 16 vCPUs (Intel Xeon).", "r²SCAN single point with Berry-phase polarisation, 9 runs (36 atoms, 50 k-points): 17 to 42 s each on 16 vCPUs (Intel Xeon), summing to 4.4 min.", "Together these used 2.3 vCPU-hours."]}}